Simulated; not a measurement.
{"formula": "Ba2PdAu6Si", "space_group": "R-3m", "property": "Bader charges", "method": {"name": "r²SCAN, with Bader's analysis of the density", "program": "our DFT code", "known_error": "In our tests on over 100 crystals, our DFT code's and VASP's mean charges of an element differed by 0.01 e in the median, and by about 0.3 e at most, in perchlorates, where our DFT code's match a calculation with all the electrons."}, "notes": ["A Bader charge is not an oxidation state: in a salt it's usually smaller, and in an alloy it also counts how the atoms share the space.", "Our own script averages the atoms' charges, and gives any maximum of the density on a bond between two like atoms of a non-metal or metalloid to those atoms.", "Electrons between the atoms, as in an electride, count as an atom's unless the density has a maximum there.", "The values leave out spin–orbit coupling."], "values": {"mean_charges_e": {"Ba": 1.42, "Pd": -0.22, "Au": -0.66, "Si": 1.33}, "mean_basin_volumes_Å3": {"Ba": 27.6, "Pd": 20.1, "Au": 26.0, "Si": 9.9}}, "structure": {"cell": {"a": 6.667, "c": 18.788}, "sites": [["Ba", "6c", 0, 0, 0.2823], ["Pd", "3a", 0, 0, 0], ["Au", "18h", 0.1444, 0.8556, 0.1102], ["Si", "3b", 0, 0, 0.5]], "relaxed_in": "r²SCAN", "starting_structure": "a calculated one from the Alexandria database"}, "ground_state": {"method": "r²SCAN", "program": "our DFT code", "energy_above_hull_meV_per_atom": 70, "magnetic_order": "none"}, "run_times": {"this_property": ["Our DFT code, r²SCAN single point with Bader charges (10 atoms, 432 k-points): 67 s on 4 vCPUs (Intel Xeon)."]}}